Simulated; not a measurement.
{"formula": "ZrCl2", "space_group": "R3m", "property": "infrared spectrum", "method": {"name": "r²SCAN+rVV10, from the harmonic vibrations at Γ and the Born charges, with the response to a field in r²SCAN", "program": "dft", "known_error": "In our tests of r²SCAN on 200 measured infrared and Raman lines of 41 crystals, half of the frequencies were within 1.6% and nine in ten within 7%, soft ones worst, but no intensity was compared with a measurement."}, "notes": ["By symmetry, the optical modes are 2A1 + 2E, seen in both Raman and infrared spectra.", "Only a few kinds of bond are examined in naming a mode's motion, so it may also stretch others.", "The lines are at their harmonic, transverse frequencies. Stability away from Γ wasn't calculated. Intensities are areas, averaged over directions and for a mole of the formula as it's written. A relative one has the largest as 100. Brackets give the direction of the field that is absorbed. Only the main shares of the kinetic energy are given."], "caution": "The crystal's structure or ground state is in some doubt; see the notes after the results.", "values": {"infrared_active_lines": 4, "strongest_line_cm-1": 258, "its_intensity_km_per_mol": 88.8, "total_intensity_km_per_mol": 114, "highest_polar_longitudinal_frequency_cm-1": 351, "lines": [{"frequency_cm-1": 199, "symmetry": "E (⊥ c)", "relative_intensity": 0, "raman_active": true, "kinetic_energy": "Cl 100%"}, {"frequency_cm-1": 258, "symmetry": "E (⊥ c)", "relative_intensity": 100, "raman_active": true, "kinetic_energy": "Cl 56%, Zr 44%"}, {"frequency_cm-1": 278, "symmetry": "A1 (∥ c)", "relative_intensity": 0, "raman_active": true, "kinetic_energy": "Cl 100%"}, {"frequency_cm-1": 343, "symmetry": "A1 (∥ c)", "relative_intensity": 29, "raman_active": true, "kinetic_energy": "Cl 56%, Zr 44%", "motion": "stretches Zr–Cl"}]}, "structure": {"cell": {"a": 3.389, "c": 19.378}, "sites": [["Zr", "3a", 0, 0, 0], ["Cl", "3a", 0, 0, 0.245], ["Cl", "3a", 0, 0, 0.4217]], "relaxed_in": "r²SCAN+rVV10", "starting_structure": "a measured one from the Crystallography Open Database"}, "ground_state": {"method": "r²SCAN+rVV10", "program": "dft", "energy_above_hull_meV_per_atom": 0, "magnetic_order": "none"}, "notes_on_the_results": {"notes": ["The Born charges, as means over directions and each element's atoms, are 1.24 for Zr and −0.62 for Cl.", "The remaining notes are on the crystal's structure and ground state.", "Learned potentials relaxed some other structures of this formula and put them higher, and DFT didn't calculate them, so one may still be lower.", "At its size, the gap in r²SCAN+rVV10 is typically 20 to 40% too narrow, by our tests, and can be under half the real one."]}, "run_times": {"this_property": ["r²SCAN+rVV10 finite-difference Γ-point phonons with their ground state (3 atoms, 256 k-points): 21 s on 4 vCPUs (AMD EPYC).", "r²SCAN DFPT permittivity and Born charges with their ground state (3 atoms, 256 k-points, further k-points of its own for the field's response): 24 s on 4 vCPUs (AMD EPYC).", "Together these used 3.0 vCPU-minutes."]}}